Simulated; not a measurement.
{"formula": "Cr5Ge3", "space_group": "I4/mcm", "property": "relaxed structure and ground state", "method": {"name": "r²SCAN+D4", "program": "dft", "in_general": "The crystal is relaxed with density functional theory in a plane-wave PAW code, using r²SCAN+D4, with spin. That is r²SCAN, a meta-GGA functional, with the D4 correction for dispersion forces. DFT starts from a learned potential's guess (PET-MAD or PET-OMat) where that lies near the starting structure, and from the starting structure too where the guess goes far. A few collinear magnetic orders are tried wherever a moment survives, and the relaxation keeps the starting symmetry unless such an order lowers it. All this is at 0 K, for perfectly ordered crystals, without zero-point energy, spin–orbit coupling or a Hubbard U. D4 adds an attraction between pairs of atoms, whose strength goes by their elements, their numbers of neighbours and their estimated charges, and a term for triples. For many elements the pairs' strength can change abruptly with the number of neighbours, which put steps of up to 40 meV per atom in the energies of their measured crystals as we scaled the cells. Such steps turned up with Be, Na, Mg, K, Ca, Cr, Mn, Fe, Co, Ni, Rb, Sr, Tc, Ru, Pd, In, Sn, Cs, Ba, Eu, Re, Os, Tl and Pb, though seldom with some of them. Smaller ones, of up to about 7 meV per atom, also turned up with some of the other elements, most often Mo and W.", "caveats": ["In our tests, without D4, r²SCAN made most magnetic metals' net moments too large, a few by over half. A weak moment can be several times too large, and even a large one may not be real.", "r²SCAN puts the magnetic metals Cr, Fe and Co too low in energy beside many of their compounds, so one that has been made can seem unstable, most of all where that element is among its competing phases. In our tests, the formation energies of CoSb, Co₂P, Zr₂Co, HfCo₂, FeGe, FeSi and Cr₃Si lay about 0.1 to 0.2 eV per atom above measured ones, but those of Pt's alloys with Cr or Fe (CrPt₃, FePt, FePt₃ and Fe₃Pt) lay about as far below."]}, "notes": ["r²SCAN puts the magnetic metals Cr, Fe and Co too low in energy beside many of their compounds, so one that has been made can seem unstable, most of all where that element is among its competing phases. In our tests, the formation energies of CoSb, Co₂P, Zr₂Co, HfCo₂, FeGe, FeSi and Cr₃Si lay about 0.1 to 0.2 eV per atom above measured ones, but those of Pt's alloys with Cr or Fe (CrPt₃, FePt, FePt₃ and Fe₃Pt) lay about as far below.", "In our tests, without D4, r²SCAN made most magnetic metals' net moments too large, a few by over half. A weak moment can be several times too large, and even a large one may not be real.", "The dispersion term of r²SCAN+D4 can change abruptly with an atom's number of neighbours. As we scaled measured crystals' cells, this put steps of up to 41 meV per atom in the energies of some with Cr. We didn't check this crystal or its elements' references for such a step. One could make its cell and energy wrong."], "caution": "Some of these results are doubtful; see the notes after them.", "structure": {"cell": {"a": 9.76, "c": 5.013}, "sites": [["Cr", "4b", 0, 0.5, 0.25], ["Cr", "16k", 0.0771, 0.2313, 0], ["Ge", "4a", 0, 0, 0.25], ["Ge", "8h", 0.1659, 0.6659, 0]], "relaxed_in": "r²SCAN+D4", "starting_structure": "a calculated one from the Materials Project", "before_relaxation": {"space_group": "I4/mcm", "cell": {"a": 9.321, "c": 4.717}, "sites": [["Cr", "4b", 0, 0.5, 0.25], ["Cr", "16k", 0.0782, 0.2351, 0], ["Ge", "4a", 0, 0, 0.25], ["Ge", "8h", 0.1666, 0.6666, 0]]}}, "values": {"volume_Å3_per_atom": 14.92, "density_g_per_cm3": 6.65, "formation_energy_eV_per_atom": -0.057, "band_gap_eV": 0.0, "magnetic_order": "antiferromagnetic", "net_spin_moment_μB_per_formula_unit": 0.0, "largest_atomic_spin_moment_μB": 3.09}, "notes_on_the_results": {"notes": ["Relaxed Cr₅Ge₃: space group I4/mcm, 16 atoms in the primitive cell, 14.92 Å³ per atom, 6.65 g/cm³", "Neighbours: Cr1 has 10 Cr (2 at 2.51 and 8 at 3.00 Å) and 4 Ge at 2.61 Å. Cr2 has 6 Ge at 2.58 to 2.84 Å and 5 Cr (1 at 2.64, 2 at 2.92 and 2 at 3.00 Å). Ge1 has 2 Ge at 2.51 Å and 8 Cr at 2.69 Å. Ge2 has 10 Cr at 2.58 to 2.84 Å.", "Formation energy: −0.057 eV per atom, from antiferromagnetic bcc Cr (space group Im-3m) and Ge (space group Fd-3m).", "Magnetism: antiferromagnetic, with no net moment. Spins are opposed in all of the Cr1–Cr1 pairs at 2.51 Å and in all of the Cr2–Cr2 pairs at 2.64 Å. The moments within atomic spheres, whose radii are about 0.4 of each atom's shortest bond and so grow with it, are Cr1 ±2.98, Cr2 ±3.09 μB.", "This is the lowest state found from 90 collinear starts. On one structure close to the final one, rougher runs with fewer k-points give the states these energies in meV per Cr, by the share of pairs that are opposed: this order (all of Cr1–Cr1 at 2.52 Å, all of Cr2–Cr2 at 2.68 Å, all at 2.93 Å, all at 3.26 Å and none at 3.31 Å), −259; all of Cr1–Cr1 at 2.52 Å, 3/4 of Cr2–Cr2 at 2.68 Å, 3/4 at 2.93 Å, 3/4 at 3.26 Å and 1/4 at 3.31 Å, −229; all of Cr1–Cr1 at 2.52 Å, all of Cr2–Cr2 at 2.68 Å, none at 2.93 Å, none at 3.26 Å and none at 3.31 Å, −165; parallel, 0. With each relaxed and with the full k-points, this state lies 264 meV per Cr below the state that parallel spins led to. Some spins of a parallel start turned over by themselves, so there is no relaxed parallel state to compare with. The list leaves out further states, from −164 up.", "This order shifts atoms by up to 0.08 Å, which is averaged out in the structure above.", "Band gap (r²SCAN+D4): none, so it is a metal. The density of states at the Fermi level, averaged over about 0.1 eV, is 0.64 per eV per atom."]}, "run_times": {"this_calculation": ["r²SCAN+D4 single point (16 atoms, 45 k-points, spin-polarised): 3.9 min on 4 vCPUs (Intel Xeon).", "r²SCAN+D4 single point, 16 runs (16 atoms, 160 k-points, spin-polarised, light settings): 31 s to 6.2 min each on 16 vCPUs, summing to 50 min.", "r²SCAN+D4 single point, 3 runs (16 atoms, 160 k-points, spin-polarised, light settings): 3.4 to 6.2 min each on 32 vCPUs (AMD EPYC), summing to 14 min.", "r²SCAN+D4 relaxation, 9 runs (spin-polarised): from 20 s (16 atoms, 180 k-points, 7 steps) to 3.3 min (16 atoms, 180 k-points, 10 steps) on 16 vCPUs, summing to 14 min.", "r²SCAN+D4 single point, 9 runs (16 atoms, light settings): from 16 s (160 k-points) to 63 s (160 k-points, spin-polarised) on 4 vCPUs, summing to 4.8 min.", "r²SCAN+D4 single point, 67 runs (spin-polarised): from 8 s to 2.0 min (both of those: 16 atoms, 160 k-points, light settings) on 16 vCPUs, summing to 27 min.", "r²SCAN+D4 relaxation (16 atoms, 180 k-points, spin-polarised, 6 steps): 3.3 min on 16 vCPUs (AMD EPYC).", "r²SCAN+D4 single point with band energies (16 atoms, 360 k-points, bands at 166 k-points, spin-polarised): 44 s on 16 vCPUs (AMD EPYC).", "Together these used 33 vCPU-hours."]}}